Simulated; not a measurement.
{"formula": "Na2MnCl4", "space_group": "Cmmm", "property": "magnetic ground state among collinear orders", "method": {"name": "r²SCAN+U+rVV10 (U = 1.7 eV on Mn)", "program": "dft", "known_error": "On oxides and halides with a U in our tests, it told rightly whether a magnet has a net moment or is an antiferromagnet in 158 of 184, missed measured ordered moments by 0.3 μB on average, and gave an order to 10 of 11 that really have none. Its competing phases and elements may have used any of our builds. Put on one zero, their energies agreed within 0.13 meV per atom in nine of ten, but about one magnetic run in fifty ended in another state."}, "notes": ["The moments are spins alone, and a site's is that within a sphere whose radius is about 0.4 of its atom's shortest bond.", "A label such as Cl1 counts that element's sites, in the structure's order.", "In our tests on five chlorides and bromides, the gap in r²SCAN with a U was up to 1.5 eV too narrow."], "caution": "Some of these results are doubtful; see the notes after them.", "structure": {"cell": {"a": 7.898, "b": 11.019, "c": 3.798}, "sites": [["Na", "4e", 0.25, 0.25, 0], ["Mn", "2c", 0.5, 0, 0.5], ["Cl", "4g", 0.2795, 0, 0], ["Cl", "4j", 0, 0.2695, 0.5]], "relaxed_in": "r²SCAN+U+rVV10 (U = 1.7 eV on Mn)", "starting_structure": "a calculated one from the Alexandria database"}, "values": {"magnetic_order": "antiferromagnetic", "kind_of_order_is_decided_in_this_method": false, "net_moment_μB_per_formula_unit": 0.0, "site_moments_μB": {"Mn": [4.51, -4.51], "Cl1": [0.05, -0.05]}, "list_of_orders": [{"order": "the ground state's order (spins opposed in none of the Mn–Mn pairs at 3.80 Å and all at 6.78 Å)", "energy_meV_per_magnetic_atom": -0.3}, {"order": "spins opposed in none of the Mn–Mn pairs at 3.80 Å and half at 6.78 Å", "energy_meV_per_magnetic_atom": -0.2}, {"order": "parallel spins", "energy_meV_per_magnetic_atom": 0}, {"order": "spins opposed in all of the Mn–Mn pairs at 3.80 Å and none at 6.78 Å", "energy_meV_per_magnetic_atom": 1.3}]}, "ground_state": {"method": "r²SCAN+U+rVV10", "program": "dft", "energy_above_hull_meV_per_atom": 2}, "notes_on_the_results": {"notes": ["By their coarse meshes of k-points, the list's energies can be several meV off.", "The magnetic order is undecided, since the lowest states are too close to rank with confidence. One of them has a net moment of 5.0 μB per formula unit, and the values are for another. Spins are parallel out to 3.80 Å, and opposed in all of the Mn–Mn pairs at 6.78 Å and in none at 7.60 Å. The spins form alternating (010) layers, 5.5 Å apart.", "This is the lowest state found from seven collinear starts. The list's distances and energies, per Mn, are from rougher runs with fewer k-points, on the structure relaxed from parallel spins. With the full k-points, and relaxed only where that promised a gain, this state lies 0.3 meV per Mn below parallel spins. Relaxing this order promised next to no gain, so its structure is the one to which the parallel start relaxed. In the rougher runs, an opposed order at +1.4 meV per Mn has a gap in r²SCAN+U+rVV10 that is 0.32 eV wider than parallel spins'. The list leaves out further states, from +1.4 up."]}}